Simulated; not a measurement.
{"formula": "CuTaO3", "space_group": "C2/m", "property": "Seebeck coefficient against doping and temperature", "of": {"carriers": "electrons"}, "method": {"name": "Boltzmann equation at a constant relaxation time, on r²SCAN's bands with spin–orbit coupling", "program": "The DFT code and BoltzTraP2 26.3.1", "known_error": "In our only tests with gaps over 1 eV in r²SCAN, on three oxides and TiCoSb, whose gaps reach 2.2 eV, it fell short of all 14 measured coefficients, typically by a third."}, "notes": ["BoltzTraP2 interpolated the bands from 162 k-points that symmetry leaves distinct, and misses further points near the edges by about 1 meV.", "Each mass is that of one parabolic band with as many electrons and the same conductivity or Seebeck coefficient.", "The values without an axis are for grains of all orientations side by side. In so low a symmetry the axes are the conductivity's principal ones, which are found anew at each doping and temperature.", "While one sign of carrier conducts, the coefficient depends on how the relaxation time changes with energy, and not on its length. The second set of values has scattering in proportion to the density of states, which in doped crystals missed measurements by more, nearly always falling short, and sometimes had the wrong sign.", "The highest power factor is sought among the dopings of 10¹⁷ to 10²¹ per cm³ that give the coefficient the carriers' own sign, and leave the Fermi level within 0.5 eV of the gap.", "Doping only moves the Fermi level in the static crystal's bands, which is crude at 10²¹ per cm³. Phonon drag and polarons are left out, and whether the crystal can be so doped or so heated isn't calculated.", "The remaining notes are on the crystal's structure and ground state.", "r²SCAN binds monovalent Cu in oxides too weakly against divalent Cu and the metal, by about 0.1 eV for each Cu atom in our test against measurement. So it makes Cu₂O unstable against CuO and Cu, though the real one is stable.", "r²SCAN puts Cu's and Ag's filled d levels too high, so such a compound's gap is typically 0.8 to 1.5 eV too narrow, and can close."], "caution": "Some of these results are doubtful; see the notes after them.", "values": {"net_doping_per_cm3": [1e+18, 1e+19, 1e+20, 1e+21], "seebeck_coefficient_microvolt_per_K": {"300 K": [-736, -538, -340, -141], "600 K": [-768, -570, -371, -166], "900 K": [-780, -583, -384, -179]}, "seebeck_coefficient_with_scattering_by_density_of_states_microvolt_per_K": {"300 K": [-697, -499, -305, -139], "600 K": [-785, -587, -390, -197], "900 K": [-818, -620, -422, -224]}, "seebeck_coefficient_by_axis_microvolt_per_K": {"best conducting": {"300 K": [-744, -546, -347, -144], "600 K": [-765, -566, -367, -160], "900 K": [-770, -573, -373, -166]}, "second": {"300 K": [-714, -516, -319, -131], "600 K": [-772, -574, -375, -176], "900 K": [-792, -594, -396, -194]}, "third": {"300 K": [-737, -539, -342, -151], "600 K": [-795, -597, -399, -202], "900 K": [-837, -647, -449, -255]}}, "conductivity_over_relaxation_time_1e18_per_ohm_m_s": {"300 K": [0.0063, 0.063, 0.62, 5.4], "600 K": [0.0043, 0.043, 0.43, 3.8], "900 K": [0.0034, 0.034, 0.33, 3.0]}, "conductivity_over_relaxation_time_by_axis_1e18_per_ohm_m_s": {"best conducting": {"300 K": [0.013, 0.13, 1.3, 12], "600 K": [0.0093, 0.093, 0.92, 8.3], "900 K": [0.007, 0.07, 0.69, 6.2]}, "second": {"300 K": [0.0047, 0.047, 0.45, 3.5], "600 K": [0.003, 0.03, 0.3, 2.7], "900 K": [0.0024, 0.024, 0.24, 2.2]}, "third": {"300 K": [0.0009, 0.009, 0.088, 0.73], "600 K": [0.00069, 0.0069, 0.068, 0.63], "900 K": [0.00066, 0.0065, 0.065, 0.64]}}, "undoped_seebeck_coefficient_microvolt_per_K": {"900 K": -634}, "undoped_seebeck_coefficient_with_scattering_by_density_of_states_microvolt_per_K": {"900 K": -811}, "undoped_seebeck_coefficient_by_axis_microvolt_per_K": {"best conducting": {"900 K": -854}, "second": {"900 K": -664}, "third": {"900 K": 318}}, "undoped_conductivity_over_relaxation_time_1e18_per_ohm_m_s": {"900 K": 0.00019}, "undoped_conductivity_over_relaxation_time_by_axis_1e18_per_ohm_m_s": {"best conducting": {"900 K": 0.00035}, "second": {"900 K": 0.00013}, "third": {"900 K": 8.5e-05}}, "undoped_carriers_of_each_sign_per_cm3": {"900 K": 4.6e+16}, "fermi_level_above_the_conduction_band_bottom_eV": {"300 K": [-0.17, -0.11, -0.05, 0.03], "600 K": [-0.38, -0.26, -0.14, -0.01], "900 K": [-0.6, -0.42, -0.24, -0.05]}, "conductivity_mass_in_electron_masses": {"300 K": [4.5, 4.5, 4.5, 5.2], "600 K": [6.5, 6.5, 6.6, 7.3], "900 K": [8.4, 8.4, 8.5, 9.3]}, "seebeck_mass_in_electron_masses": {"300 K": [6.6, 6.5, 6.5, 5.6], "600 K": [4.2, 4.2, 4.1, 3.5], "900 K": [3.1, 3.1, 3.1, 2.7]}, "highest_power_factor_over_relaxation_time_1e10_W_per_m_K2_s": {"300 K": 12, "600 K": 11, "900 K": 9.8}, "doping_at_that_power_factor_per_cm3": {"300 K": 6e+20, "600 K": 7e+20, "900 K": 8e+20}, "seebeck_coefficient_at_that_power_factor_microvolt_per_K": {"300 K": -191, "600 K": -198, "900 K": -200}, "gap_of_these_bands_eV": 1.75}, "structure": {"cell": {"a": 9.523, "b": 8.534, "c": 6.762, "beta": 90.21}, "sites": [["Cu", "4g", 0, 0.1542, 0], ["Cu", "4i", 0.2187, 0, 0.2034], ["Ta", "4h", 0, 0.2005, 0.5], ["Ta", "4i", 0.252, 0, 0.7294], ["O", "4i", 0.1287, 0, 0.4431], ["O", "4i", 0.3185, 0, 0.9793], ["O", "8j", 0.0958, 0.1631, 0.7588], ["O", "8j", 0.1312, 0.3386, 0.3915]], "relaxed_in": "r²SCAN", "starting_structure": "a calculated one from the Materials Project"}, "ground_state": {"method": "r²SCAN", "program": "dft", "energy_above_hull_meV_per_atom": 42, "magnetic_order": "none"}, "notes_on_the_results": {"notes": ["The bands have a gap of 1.75 eV, against a gap of 1.79 eV without spin–orbit coupling.", "Within 0.3 eV of their bottom, the conduction bands have minima at a point near k = (0, 0.6, 0) (2 valleys). Here k is in the reciprocal axes of the conventional cell. Valleys with a barrier of under 15 meV between them count as one.", "The undoped values hang on the gap, and the coefficient above all on the assumption that electrons and holes have the same relaxation time. At 900 K they hold only for a perfect crystal, since a real one's defects can outnumber so few carriers. At 900 K the coefficient can be tens of μV/K off, since the sums count no state over 18 kT from the Fermi level. At 300 and 600 K the gap is too wide for the sums to give them.", "The remaining notes are on the crystal's structure and ground state.", "Learned potentials relaxed some other structures of this formula and put them higher, and DFT didn't calculate them, so one may still be lower."]}, "run_times": {"this_property": ["r²SCAN+SOC single point with band energies, 2 runs (20 atoms, 36 k-points): 31 s (bands at 46 k-points) and 86 s (bands at 156 k-points) on 16 vCPUs (AMD EPYC).", "BoltzTraP2, band interpolation and Boltzmann transport (20 atoms, 20 bands, 162 irreducible k-points): 4 s on 4 vCPUs (AMD EPYC).", "BoltzTraP2, band interpolation and search for valleys (20 atoms, 20 bands, 162 irreducible k-points): 2 s on 4 vCPUs (AMD EPYC).", "Together these used 32 vCPU-minutes."]}}